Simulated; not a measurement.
{"material": "amorphous SiO₂/largely crystalline HfO₂ with an oxide layer of 75% B and 25% In", "family": "dipole layers between amorphous silica and largely crystalline hafnia", "design": {"dopant": "B", "codopant": "In", "share": 25}, "added_cations_1e14_per_cm2": {"B": 5.44, "In": 1.81}, "method": "Learned potentials made this structure. NEP89 quenched the two films, and PET-MAD relaxed them, and then, with every mass set to 25 u, melted the middle of the stack at 5000 K, held it at 3200 K for 4.5 ps, cooled it to 1400 K in 9 ps and then to 100 K, and relaxed it. r²SCAN at 500 eV (PAW, Γ point, dipole correction) then relaxed it for up to 12 steps, towards 0.12 eV/Å. Atoms tagged 0 stayed where the potentials put them, and those tagged 2 moved as one body. The undoped stacks' and crystalline oxides' values were calculated beforehand in the DFT code, with the same PAW files. A threshold shift is the vacuum step of a blank, which is the same stack with a layer of HfO₂, less this stack's.", "check_against_measurements": "This method missed its check: for six elements, differences between mean shifts were 0.32 V off, where 0.25 was allowed and predicting no change gives 0.44. That supports a large change's direction, and not its size. The other quantities are unchecked. No measured shift was compared for B. No measured shift was compared for In.", "limits": "There is no silicon channel, gate metal or fixed charge, and the layer was put at the interface by hand. The potentials have no explicit long-range electrostatics. PET-MAD's energies favour large dipoles more than r²SCAN's do, so it probably exaggerates differences between layers. The slab's free faces can set its gap. The melt's height is fixed by an assumed volume for each oxide, which the added thickness mostly repeats.", "note": "This is one small glass. Its step scatters from glass to glass by 0.6 to 1.2 V, depending on the layer, so only the mean of many is a prediction. A state's shares are as the DFT code divides it among the atoms, and another division would give other shares.", "zero_of_the_shifts": "The blank only adds HfO₂ to HfO₂, which should shift nothing, yet its vacuum step lies 0.26 ± 0.05 V from that of the stack with no layer, for an unknown cause. So the zero of these shifts is unsure by about that much, and those from the blank were mostly more negative than the measured ones. This layer's mean shift is negative from the blank and positive from the stack with no layer, so the calculation doesn't show which way it moves a threshold.", "threshold_shift_of_all_cells_V": {"mean": -0.153, "standard_error": 0.076, "cells": 126, "mean_from_the_stack_with_no_layer": 0.111}, "r2SCAN": {"vacuum_step_hafnia_less_silica_eV": -2.355, "slab_gap_eV": 3.295, "highest_filled_state_shares": {"O": 0.95, "Si": 0.01, "Hf": 0.0, "B": 0.03, "In": 0.01}, "lowest_empty_state_shares": {"O": 0.44, "Si": 0.0, "Hf": 0.43, "B": 0.02, "In": 0.11}, "threshold_shift_V": 1.581, "largest_force_left_eV_per_angstrom": 0.565, "dopants": {"B": {"effective_coordination_number": 2.98, "oxygen_bond_angstrom": 1.371, "share_of_its_oxygens_on_Si": 0.29, "share_of_its_oxygens_on_Hf": 0.59}, "In": {"effective_coordination_number": 4.7, "oxygen_bond_angstrom": 2.141, "share_of_its_oxygens_on_Si": 0.33, "share_of_its_oxygens_on_Hf": 0.56}}, "Si_O_Si_bridges": 42, "oxygens_on_one_Si": 12, "O_O_bonds": 0}, "structure_from_the_learned_potentials": {"cell_angstrom": [10.5, 10.5, 29.0], "elements": "O O O O O O Si O O O O Si O Si O O O O O O Si Si O O O Si O O Si Si O O Si O O O Si Si O O O Si O Si O Si O O O O O Si Si Si O O Si Si O Si O Si O Si O O O Si O O O Si O O O Hf O O O Hf Hf Hf O O O Hf Hf O O O O O O O O O O O Hf O O Hf O Hf O Hf O O Hf Hf O O Hf O O Hf Hf Hf O O O O O Hf Hf Hf O O O O O O Hf O O O Hf Hf O O Hf Hf O O O O O O B B O O O O O O In B O B In O B B", "tags": "10001101011011010100010001101011110100110100101110011000110110110010001012112222121121221212222111111221211221212112211222212111121221121112221211111111111111111111", "positions_angstrom": [[9.848, 4.859, 12.687], [0.661, 9.747, 8.342], [6.392, 0.08, 6.077], [7.056, 6.276, 7.966], [0.273, 0.144, 12.887], [6.579, 4.236, 9.597], [3.548, 4.322, 8.588], [2.823, 1.064, 12.606], [1.014, 5.761, 5.719], [1.608, 9.072, 10.696], [7.366, 9.002, 13.701], [2.032, 4.522, 6.018], [4.927, 7.805, 13.358], [7.167, 9.598, 10.128], [0.21, 8.219, 6.224], [8.523, 2.116, 9.576], [8.786, 9.761, 7.066], [3.638, 7.4, 10.842], [6.623, 9.384, 8.491], [3.448, 2.837, 9.236], [7.683, 5.137, 8.897], [5.911, 9.0, 12.81], [4.848, 4.446, 7.619], [6.923, 8.059, 6.141], [3.56, 4.6, 5.366], [10.385, 5.8, 9.683], [3.562, 5.2, 9.885], [0.083, 6.417, 8.13], [1.56, 10.253, 9.602], [8.781, 2.547, 8.091], [8.706, 9.226, 10.423], [2.167, 7.727, 12.898], [3.97, 0.705, 13.699], [5.255, 10.468, 13.014], [0.452, 0.403, 5.963], [0.943, 2.774, 12.348], [10.4, 6.648, 6.52], [6.131, 1.59, 6.644], [0.071, 4.233, 10.242], [9.62, 8.68, 15.13], [1.228, 3.154, 5.569], [10.198, 3.607, 11.749], [7.602, 1.926, 7.203], [0.953, 1.858, 6.53], [0.987, 6.616, 10.577], [5.069, 4.354, 6.012], [8.741, 5.906, 9.9], [6.245, 8.758, 11.23], [5.682, 5.35, 11.419], [2.431, 1.623, 7.139], [10.278, 2.245, 7.584], [1.252, 1.187, 12.127], [7.719, 2.045, 10.969], [3.51, 1.493, 8.331], [5.62, 2.829, 5.692], [5.017, 1.381, 7.797], [7.993, 8.765, 15.268], [4.175, 5.885, 11.186], [8.871, 6.285, 6.034], [3.477, 6.959, 13.551], [1.03, 0.993, 10.496], [7.275, 6.494, 6.375], [7.412, 7.312, 15.84], [2.061, 7.646, 11.247], [2.263, 4.556, 7.63], [8.531, 4.134, 7.959], [6.982, 0.619, 10.793], [10.399, 9.663, 6.896], [6.222, 5.468, 5.62], [3.064, 0.186, 9.14], [3.281, 10.049, 14.605], [7.186, 9.444, 6.956], [7.533, 9.961, 16.267], [3.83, 10.257, 23.622], [5.699, 0.006, 18.678], [8.961, 7.338, 19.447], [9.066, 2.61, 21.62], [7.326, 7.817, 23.576], [7.332, 10.259, 23.625], [5.577, 3.858, 23.204], [2.163, 3.243, 19.344], [7.329, 1.199, 22.1], [8.861, 5.309, 18.487], [7.434, 1.499, 19.943], [3.827, 2.564, 23.572], [8.851, 3.468, 19.616], [3.832, 6.444, 22.099], [9.079, 0.08, 21.811], [2.601, 9.589, 16.731], [3.826, 5.007, 23.63], [0.343, 6.806, 20.027], [2.072, 2.604, 21.619], [0.332, 5.004, 23.634], [9.074, 7.858, 21.619], [5.581, 0.081, 21.807], [3.904, 2.029, 17.6], [7.792, 5.853, 13.342], [1.84, 6.988, 17.584], [3.012, 0.091, 18.499], [7.103, 6.66, 20.017], [9.348, 2.085, 18.256], [5.582, 9.109, 23.197], [5.575, 2.607, 21.616], [5.795, 8.574, 19.49], [7.327, 5.008, 23.634], [7.706, 0.374, 17.999], [4.159, 3.826, 19.608], [0.322, 2.562, 23.575], [9.076, 3.858, 23.209], [9.091, 5.918, 16.592], [5.581, 5.328, 21.815], [6.532, 2.116, 17.377], [7.329, 6.447, 22.104], [1.262, 1.534, 18.396], [0.308, 3.675, 19.917], [2.083, 9.106, 23.197], [0.333, 6.441, 22.102], [5.516, 2.178, 19.365], [3.474, 6.586, 15.106], [2.088, 7.853, 21.612], [7.322, 2.565, 23.577], [3.836, 7.814, 23.57], [9.08, 5.332, 21.822], [2.175, 7.66, 19.488], [3.829, 1.195, 22.097], [5.396, 5.371, 19.137], [5.97, 5.205, 14.757], [3.797, 9.036, 19.511], [7.814, 9.119, 19.195], [0.337, 7.812, 23.569], [6.784, 3.931, 19.489], [2.08, 5.326, 21.812], [9.08, 9.11, 23.202], [9.551, 7.684, 17.614], [5.075, 4.853, 17.164], [0.33, 10.253, 23.628], [5.289, 6.722, 16.013], [5.08, 2.926, 16.292], [3.864, 6.492, 20.007], [2.077, 0.078, 21.808], [0.328, 1.194, 22.102], [2.078, 3.857, 23.205], [5.579, 7.206, 18.058], [5.582, 7.856, 21.612], [8.188, 4.668, 15.374], [3.652, 1.347, 20.013], [4.492, 1.938, 14.662], [6.538, 3.06, 11.555], [10.446, 1.248, 18.022], [3.619, 9.415, 15.755], [2.045, 4.636, 17.959], [8.967, 2.502, 11.907], [9.64, 7.184, 12.606], [4.739, 8.744, 16.03], [9.98, 0.108, 17.459], [3.52, 5.596, 12.64], [0.541, 8.896, 16.756], [6.245, 4.216, 10.92], [1.391, 9.411, 18.952], [7.304, 5.207, 14.446], [9.515, 9.154, 12.348], [0.478, 5.487, 16.365], [1.476, 5.678, 17.279], [9.092, 6.0, 12.862]]}, "structure_after_r2SCAN": {"cell_angstrom": [10.5, 10.5, 29.0], "elements": "O O O O O O Si O O O O Si O Si O O O O O O Si Si O O O Si O O Si Si O O Si O O O Si Si O O O Si O Si O Si O O O O O Si Si Si O O Si Si O Si O Si O Si O O O Si O O O Si O O O Hf O O O Hf Hf Hf O O O Hf Hf O O O O O O O O O O O Hf O O Hf O Hf O Hf O O Hf Hf O O Hf O O Hf Hf Hf O O O O O Hf Hf Hf O O O O O O Hf O O O Hf Hf O O Hf Hf O O O O O O B B O O O O O O In B O B In O B B", "tags": "10001101011011010100010001101011110100110100101110011000110110110010001012112222121121221212222111111221211221212112211222212111121221121112221211111111111111111111", "positions_angstrom": [[9.697, 5.003, 12.587], [0.661, 9.747, 8.342], [6.392, 0.08, 6.077], [7.056, 6.276, 7.966], [0.118, 0.21, 12.708], [6.59, 4.287, 9.653], [3.548, 4.322, 8.588], [2.65, 1.295, 12.26], [1.014, 5.761, 5.719], [1.582, 9.2, 10.695], [6.96, 9.224, 13.513], [2.032, 4.522, 6.018], [4.665, 7.815, 13.329], [7.074, 9.527, 10.134], [0.21, 8.219, 6.224], [8.459, 2.061, 9.556], [8.786, 9.761, 7.066], [3.477, 7.402, 10.871], [6.623, 9.384, 8.491], [3.448, 2.837, 9.236], [7.683, 5.137, 8.897], [5.56, 9.062, 12.636], [4.848, 4.446, 7.619], [6.923, 8.059, 6.141], [3.56, 4.6, 5.366], [10.306, 5.853, 9.664], [3.351, 5.251, 9.832], [0.083, 6.417, 8.13], [1.53, 10.33, 9.562], [8.781, 2.547, 8.091], [8.554, 9.047, 10.56], [1.906, 7.808, 12.851], [3.696, 0.924, 13.419], [4.862, 10.503, 12.776], [0.452, 0.403, 5.963], [0.68, 2.831, 12.303], [10.4, 6.648, 6.52], [6.131, 1.59, 6.644], [-0.01, 4.29, 10.203], [9.14, 9.267, 14.854], [1.228, 3.154, 5.569], [9.99, 3.709, 11.688], [7.602, 1.926, 7.203], [0.953, 1.858, 6.53], [0.772, 6.75, 10.622], [5.069, 4.354, 6.012], [8.684, 5.963, 9.899], [5.963, 8.742, 11.098], [5.39, 5.213, 11.414], [2.431, 1.623, 7.139], [10.278, 2.245, 7.584], [1.046, 1.29, 11.949], [7.555, 2.037, 10.899], [3.51, 1.493, 8.331], [5.62, 2.829, 5.692], [5.017, 1.381, 7.797], [7.516, 9.151, 15.07], [3.94, 5.848, 11.178], [8.871, 6.285, 6.034], [3.169, 6.988, 13.472], [0.877, 1.099, 10.316], [7.275, 6.494, 6.375], [6.977, 7.636, 15.579], [1.905, 7.743, 11.203], [2.263, 4.556, 7.63], [8.531, 4.134, 7.959], [6.948, 0.546, 10.804], [10.399, 9.663, 6.896], [6.222, 5.468, 5.62], [3.064, 0.186, 9.14], [2.826, 10.412, 14.327], [7.186, 9.444, 6.956], [6.947, 10.307, 16.042], [3.157, 10.847, 23.321], [5.035, 0.536, 18.316], [8.322, 7.896, 19.136], [8.394, 3.2, 21.32], [6.654, 8.407, 23.276], [6.659, 10.85, 23.324], [4.905, 4.448, 22.904], [1.553, 3.788, 19.047], [6.656, 1.789, 21.798], [8.287, 5.868, 18.249], [6.754, 2.01, 19.641], [3.155, 3.154, 23.271], [8.227, 4.013, 19.318], [3.16, 7.034, 21.798], [8.406, 0.67, 21.51], [2.112, 10.076, 16.454], [3.154, 5.597, 23.329], [-0.297, 7.429, 19.735], [1.4, 3.194, 21.318], [-0.34, 5.594, 23.333], [8.402, 8.448, 21.318], [4.908, 0.671, 21.506], [3.405, 2.602, 17.302], [7.418, 5.52, 13.155], [1.28, 7.586, 17.293], [2.477, 0.703, 18.143], [6.461, 7.218, 19.739], [8.743, 2.58, 18.027], [4.909, 9.699, 22.896], [4.902, 3.197, 21.315], [5.142, 9.141, 19.204], [6.655, 5.599, 23.333], [7.104, 0.896, 17.694], [3.526, 4.394, 19.363], [-0.35, 3.152, 23.274], [8.404, 4.449, 22.908], [8.624, 6.372, 16.346], [4.908, 5.918, 21.514], [6.031, 2.619, 17.033], [6.656, 7.037, 21.803], [0.673, 2.102, 18.042], [-0.316, 4.21, 19.603], [1.41, 9.696, 22.896], [-0.34, 7.031, 21.801], [4.872, 2.76, 19.005], [3.119, 6.638, 15.022], [1.416, 8.443, 21.311], [6.649, 3.156, 23.276], [3.164, 8.405, 23.269], [8.408, 5.922, 21.521], [1.556, 8.276, 19.202], [3.156, 1.785, 21.796], [4.782, 5.918, 18.92], [5.569, 4.989, 14.647], [3.169, 9.637, 19.255], [7.174, 9.669, 18.913], [-0.335, 8.402, 23.268], [6.169, 4.466, 19.219], [1.408, 5.916, 21.511], [8.407, 9.7, 22.901], [8.965, 8.222, 17.313], [4.636, 5.34, 16.986], [-0.342, 10.843, 23.327], [4.881, 7.108, 15.835], [4.689, 3.432, 15.843], [3.221, 7.093, 19.715], [1.404, 0.668, 21.507], [-0.345, 1.784, 21.801], [1.406, 4.448, 22.904], [4.983, 7.742, 17.795], [4.909, 8.446, 21.311], [7.808, 4.884, 15.392], [3.0, 1.931, 19.709], [4.253, 2.145, 14.365], [6.23, 2.912, 11.422], [9.854, 1.788, 17.713], [3.095, 9.788, 15.488], [1.489, 5.244, 17.734], [8.691, 2.703, 11.857], [9.108, 7.223, 13.13], [4.156, 9.019, 15.745], [9.383, 0.661, 17.126], [3.216, 5.602, 12.608], [0.002, 9.449, 16.534], [6.053, 4.147, 10.896], [0.8, 10.013, 18.603], [6.918, 5.096, 14.349], [9.33, 9.142, 12.497], [0.01, 6.041, 16.045], [0.962, 6.261, 16.998], [8.751, 5.943, 12.921]]}, "run_times": ["melt and quench of 2 cells with the learned potential PET-MAD, 64 runs (164 atoms): 2,029 to 5,369 s each on 4 vCPUs (AMD EPYC, Intel Xeon).", "r²SCAN relaxation, 127 runs (164 atoms): 110 to 740 s each on 16 vCPUs (AMD EPYC, Intel Xeon).", "HSE06 single point, 4 runs (164 atoms): 589 to 679 s each on 16 vCPUs (AMD EPYC)."]}